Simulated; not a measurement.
{"formula": "CaCrP2O7", "space_group": "P-1", "property": "electric field gradients and quadrupole couplings", "method": {"name": "r²SCAN+U (U = 1 eV on Cr)", "program": "dft", "known_error": "In our tests on 74 crystals, none a known magnet or with a U, 83 quadrupole couplings lay typically 10% from the measured ones, but small ones can be far off, and in four salts with nearly degenerate d orbitals Fe's Mössbauer splittings were mostly 1.6 to 3 times too large."}, "notes": ["The gradients are for atoms at rest. Vzz is the tensor's principal value of largest size. A coupling is the size of eQVzz/h, for the isotope's tabulated quadrupole moment Q (Stone, IAEA, INDC(NDS)-0833, 2021). A site's number counts its element's sites in the structure's order.", "The gradients are those of the magnetic state, whose order, uneven filling of the orbitals or slight distortion can give a site a gradient or an asymmetry that the structure's symmetry forbids. Where it makes a site's atoms differ, the largest is given. An NQR line leaves out the hyperfine field of that order, which would split it.", "The remaining notes are on the crystal's structure and ground state.", "In our tests on oxides, the gap in r²SCAN with a U missed measured ones by 0.5 eV on average, and was about as often too wide as too narrow.", "r²SCAN+U can choose the wrong magnetic order, or give one to a crystal that really has none."], "caution": "The crystal's structure or ground state is in some doubt; see the notes after the results.", "structure": {"cell": {"a": 5.913, "b": 6.526, "c": 7.538, "alpha": 81.3, "beta": 87.25, "gamma": 69.09}, "sites": [["Ca", "2i", 0.1953, 0.3244, 0.3355], ["Cr", "2i", 0.216, 0.8787, 0.8302], ["P", "2i", 0.2677, 0.7851, 0.3949], ["P", "2i", 0.3385, 0.3407, 0.8795], ["O", "2i", 0.114, 0.0084, 0.2898], ["O", "2i", 0.1228, 0.641, 0.4631], ["O", "2i", 0.1597, 0.5794, 0.8583], ["O", "2i", 0.2335, 0.1851, 0.8172], ["O", "2i", 0.4383, 0.647, 0.2475], ["O", "2i", 0.4181, 0.8176, 0.5365], ["O", "2i", 0.4424, 0.2676, 0.0703]], "relaxed_in": "r²SCAN+U (U = 1 eV on Cr)", "starting_structure": "a calculated one from the Alexandria database"}, "values": {"sites": {"Ca": {"Vzz_1e21_V_per_m2": 4.04, "asymmetry": 0.11, "isotope": "43Ca", "quadrupole_coupling_size_MHz": 3.99, "highest_NQR_line_MHz": 0.853}, "Cr": {"Vzz_1e21_V_per_m2": -1.33, "asymmetry": 0.58, "isotope": "53Cr", "quadrupole_coupling_size_MHz": 4.83, "highest_NQR_line_MHz": 2.54}, "P1": {"Vzz_1e21_V_per_m2": 6.27, "asymmetry": 0.3}, "P2": {"Vzz_1e21_V_per_m2": 5.62, "asymmetry": 0.3}, "O1": {"Vzz_1e21_V_per_m2": 8.87, "asymmetry": 0.23, "Vzz_axis": "towards a neighbouring P", "isotope": "17O", "quadrupole_coupling_size_MHz": 5.49, "highest_NQR_line_MHz": 1.63}, "O2": {"Vzz_1e21_V_per_m2": 8.23, "asymmetry": 0.3, "Vzz_axis": "towards a neighbouring P", "isotope": "17O", "quadrupole_coupling_size_MHz": 5.09, "highest_NQR_line_MHz": 1.5}, "O3": {"Vzz_1e21_V_per_m2": 9.42, "asymmetry": 0.35, "Vzz_axis": "towards a neighbouring P", "isotope": "17O", "quadrupole_coupling_size_MHz": 5.83, "highest_NQR_line_MHz": 1.71}, "O4": {"Vzz_1e21_V_per_m2": 9.84, "asymmetry": 0.09, "Vzz_axis": "towards a neighbouring P", "isotope": "17O", "quadrupole_coupling_size_MHz": 6.09, "highest_NQR_line_MHz": 1.83}, "O5": {"Vzz_1e21_V_per_m2": 13.5, "asymmetry": 0.41, "Vzz_axis": "at 21° to its shortest bond (to P)", "isotope": "17O", "quadrupole_coupling_size_MHz": 8.33, "highest_NQR_line_MHz": 2.42}, "O6": {"Vzz_1e21_V_per_m2": 8.41, "asymmetry": 0.37, "Vzz_axis": "towards a neighbouring P", "isotope": "17O", "quadrupole_coupling_size_MHz": 5.2, "highest_NQR_line_MHz": 1.52}, "O7": {"Vzz_1e21_V_per_m2": 9.35, "asymmetry": 0.52, "Vzz_axis": "towards a neighbouring P", "isotope": "17O", "quadrupole_coupling_size_MHz": 5.79, "highest_NQR_line_MHz": 1.66}}}, "ground_state": {"method": "r²SCAN+U", "program": "dft", "energy_above_hull_meV_per_atom": 15, "magnetic_order": "antiferromagnetic"}, "notes_on_the_results": {"notes": ["By Löwdin's projections, O3's p orbital along the axis of Vzz holds 1.56 electrons, and the two across it 1.78 each on average; O4's p orbital along the axis of Vzz holds 1.56 electrons, and the two across it 1.79 each on average; O5's p orbital along the axis of Vzz holds 1.48 electrons, and the two across it 1.81 each on average. These counts move charge from anions to cations, so they compare only between sites with like neighbours, and to about 0.03 electron. In our tests such counts followed large changes of a gradient, but not always those of about 10%.", "The remaining notes are on the crystal's structure and ground state.", "The electrons with a U may settle in several states, and this is the lowest that a search found in this cell."]}, "run_times": {"this_property": ["r²SCAN+U single point with electric field gradients (44 atoms, 84 k-points, spin-polarised): 45 s on 16 vCPUs (AMD EPYC).", "r²SCAN+U single point (44 atoms, 84 k-points, spin-polarised): 91 s on 16 vCPUs (AMD EPYC).", "Together these used 36 vCPU-minutes."]}}